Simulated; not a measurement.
{"formula": "TiV2Pd", "space_group": "Ama2", "property": "electric field gradients and quadrupole couplings", "method": {"name": "r²SCAN", "program": "our DFT code", "known_error": "In our tests on 74 crystals, none a known magnet or with a U, 83 quadrupole couplings lay typically 10% from the measured ones, but small ones can be far off, and in four salts with nearly degenerate d orbitals Fe's Mössbauer splittings were mostly 1.6 to 3 times too large."}, "notes": ["The gradients are for atoms at rest. Vzz is the tensor's principal value of largest size. A coupling is the size of eQVzz/h, for the isotope's tabulated quadrupole moment Q (Stone, IAEA, INDC(NDS)-0833, 2021). A site's number counts its element's sites in the structure's order.", "The gradient at Pd is what is left of large parts that cancel. In our repeats of gradients over 0.3 × 10²¹ V/m² that passed our other checks, our DFT code's and VASP's sizes differed by over a quarter at 3 of 36 sites of Pd and 12 of 55 of Pt.", "The remaining notes are on the crystal's structure and ground state.", "r²SCAN can give a metal moments that are too large, or that the real one lacks, and can choose the wrong order."], "caution": "Some of these results are doubtful; see the notes after them.", "structure": {"cell": {"a": 4.849, "b": 6.965, "c": 6.936}, "sites": [["Ti", "4b", 0.25, 0.1292, 0], ["V", "4a", 0, 0, 0.382], ["V", "4b", 0.25, 0.3802, 0.2486], ["Pd", "4b", 0.25, 0.2541, 0.6262]], "relaxed_in": "r²SCAN", "starting_structure": "a calculated one from the Open Quantum Materials Database"}, "values": {"sites": {"Ti": {"Vzz_1e21_V_per_m2": 3.8, "asymmetry": 0.15, "isotope": "49Ti", "quadrupole_coupling_size_MHz": 22.7, "highest_NQR_line_MHz": 4.86}, "V1": {"Vzz_1e21_V_per_m2": 1.84, "asymmetry": 0.29, "Vzz_axis": "towards a neighbouring V", "isotope": "51V", "quadrupole_coupling_size_MHz": 2.32, "highest_NQR_line_MHz": 0.492}, "V2": {"Vzz_1e21_V_per_m2": 3.75, "asymmetry": 0.28, "Vzz_axis": "towards a neighbouring Ti", "isotope": "51V", "quadrupole_coupling_size_MHz": 4.71, "highest_NQR_line_MHz": 1.0}, "Pd": {"Vzz_1e21_V_per_m2": -1.03, "asymmetry": 0.56, "isotope": "105Pd", "quadrupole_coupling_size_MHz": 16.4, "highest_NQR_line_MHz": 4.66}}}, "ground_state": {"method": "r²SCAN", "program": "our DFT code", "energy_above_hull_meV_per_atom": 53, "magnetic_order": "ferrimagnetic"}, "notes_on_the_results": {"notes": ["By Löwdin's projections, V1's d orbitals hold 3.95 electrons, and dxy + dx²−y² − (dxz + dyz)/2 − dz² is −0.37, with z along the axis of Vzz; V2's d orbitals hold 3.94 electrons, and dxy + dx²−y² − (dxz + dyz)/2 − dz² is −0.30, with z along the axis of Vzz. These counts move charge from anions to cations, so they compare only between sites with like neighbours, and to about 0.03 electron. A positive imbalance makes Vzz more positive, but uneven p orbitals, which aren't counted, often outweigh it.", "At Ti and Pd, a coarser mesh of k-points may change the gradient by up to a quarter, or by 0.04 × 10²¹ V/m² where it is small.", "The gradients are those of the magnetic state, whose order, uneven filling of the orbitals or slight distortion can give a site a gradient or an asymmetry that the structure's symmetry forbids. Where it makes a site's atoms differ, the largest is given. Vzz runs from +1.70 to +1.84 at V1 and from −1.03 to −0.64 at Pd. An NQR line leaves out the hyperfine field of that order, which would split it.", "The remaining notes are on the crystal's structure and ground state.", "In its magnetic order, a distortion shifts atoms by up to 0.02 Å, which is averaged out in the structure that is given."]}, "run_times": {"this_property": ["Our DFT code, r²SCAN single point with electric field gradients, 2 runs (16 atoms, spin-polarised): 4.2 min (7×7×7 k-mesh) and 7.4 min (9×9×9 k-mesh) on 16 vCPUs (AMD EPYC).", "Our DFT code, r²SCAN single point (16 atoms, 7×7×7 k-mesh, spin-polarised): 5.5 min on 16 vCPUs (AMD EPYC).", "Together these used 4.6 vCPU-hours."]}}